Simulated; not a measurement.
{"series": "Wet etching by water, with 3 further water molecules: B⁻–F, with OH or F on the centre", "what_changes": "the number of F groups on the centre", "about": "These values are gathered from the members' own records, and the series may have further members that aren't given here. A pair of members is compared in the methods that have both. The methods disagree on it if two put it in opposite orders, each by more than any stated margin, and it's otherwise too close to tell if one is within that margin. Signs are counted likewise. A percentage is null where the mean size is within the margin. Agreement between methods doesn't show that they're right.", "quantities": [{"quantity": "the free-energy barrier at 25 °C, in kJ/mol, as the largest rise from the separate reactants, their complex or an intermediate", "methods_and_checks": ["Each cluster is a free molecule, whose name gives the bond that breaks after a dash, or as atoms 1 and 2 of its SMILES, and one step's rate isn't a film's etch rate. The functionals' values are def2-TZVPD single points by PySCF 2.15.1, in SMD water unless another continuum is named, on B3LYP-D4's structures, which a learned potential proposed, and with B3LYP-D4's vibrations. Any CCSD(T) is Psi4 1.11's DLPNO, with MP2's correction to the basis limit and ωB97M-V's solvation. The separate reactants are the cluster alone, and the etchant with its waters, each at 1 mol/L but for water, which is pure. Every method's barrier is along the path whose top is the lowest found by ωB97M-V, though it may start from a minimum beside that path, and every method's highest free energy is on that same path, which needn't be the lowest by the other methods. These calculations missed their check against measurements. ωB97M-V's barriers are 13 kJ/mol (17%) off on average for molecules in water, and order 49 of 53 clearly different pairs rightly, but its differences are about as far off as the measured ones are large. Against films' etch rates it's 27 kJ/mol (30%) off for Si, Ge and their compounds, and 44 (54%) too low for metals' oxides. It orders only 24 of 35 clear pairs of films rightly, and wrongly makes nitride faster than silica in dilute HF, and Ge slower than Si in H₂O₂."], "members": [{"member": "[B(OH)₃–F]⁻", "note": "Dissociative.", "ωB97M-V": 41.3, "PBE0-D3(BJ)": 40.8, "r²SCAN-D4": 38.4, "LC-ωPBE-D3(BJ)": 45.9, "CCSD(T)": 47.8, "ωB97M-V in C-PCM": 37.0}, {"member": "[B(OH)₂F–F]⁻", "note": "Dissociative.", "ωB97M-V": 58.0, "PBE0-D3(BJ)": 55.1, "r²SCAN-D4": 46.0, "LC-ωPBE-D3(BJ)": 63.9, "CCSD(T)": 64.4, "ωB97M-V in C-PCM": 52.7}, {"member": "[B(OH)F₂–F]⁻", "note": "Dissociative. Its record lists a doubt.", "ωB97M-V": 91.2, "PBE0-D3(BJ)": 87.9, "r²SCAN-D4": 81.0, "LC-ωPBE-D3(BJ)": 95.2, "CCSD(T)": 95.0, "ωB97M-V in C-PCM": 95.3}, {"member": "[BF₃–F]⁻", "note": "Direct.", "ωB97M-V": 132.5, "PBE0-D3(BJ)": 141.5, "r²SCAN-D4": 127.5, "LC-ωPBE-D3(BJ)": 142.5, "CCSD(T)": 136.4, "ωB97M-V in C-PCM": 145.9}], "agreement": {"margin": 4.0, "all methods": {"on_each_member's_sign": {"agree": 4, "disagree": 0}, "on_each_pair's_order": {"agree": 6, "disagree": 0}}, "PBE0-D3(BJ) against ωB97M-V": {"on_each_member's_sign": {"agree": 4, "disagree": 0}, "on_each_pair's_order": {"agree": 6, "disagree": 0}, "mean_difference": 0.575, "mean_absolute_difference_as_percent_of_the_mean_size": 4.9, "mean_absolute_difference_in_changes_between_members_as_percent_of_their_mean_size": 12.8}, "r²SCAN-D4 against ωB97M-V": {"on_each_member's_sign": {"agree": 4, "disagree": 0}, "on_each_pair's_order": {"agree": 6, "disagree": 0}, "mean_difference": -7.53, "mean_absolute_difference_as_percent_of_the_mean_size": 9.3, "mean_absolute_difference_in_changes_between_members_as_percent_of_their_mean_size": 10.6}, "LC-ωPBE-D3(BJ) against ωB97M-V": {"on_each_member's_sign": {"agree": 4, "disagree": 0}, "on_each_pair's_order": {"agree": 6, "disagree": 0}, "mean_difference": 6.12, "mean_absolute_difference_as_percent_of_the_mean_size": 7.6, "mean_absolute_difference_in_changes_between_members_as_percent_of_their_mean_size": 6.3}, "CCSD(T) against ωB97M-V": {"on_each_member's_sign": {"agree": 4, "disagree": 0}, "on_each_pair's_order": {"agree": 6, "disagree": 0}, "mean_difference": 5.15, "mean_absolute_difference_as_percent_of_the_mean_size": 6.4, "mean_absolute_difference_in_changes_between_members_as_percent_of_their_mean_size": 3.5}, "ωB97M-V in C-PCM against ωB97M-V": {"on_each_member's_sign": {"agree": 4, "disagree": 0}, "on_each_pair's_order": {"agree": 6, "disagree": 0}, "mean_difference": 1.98, "mean_absolute_difference_as_percent_of_the_mean_size": 8.4, "mean_absolute_difference_in_changes_between_members_as_percent_of_their_mean_size": 21.0}}}, {"quantity": "the path's highest free energy above the separate reactants at 25 °C, in kJ/mol", "methods_and_checks": ["Each cluster is a free molecule, whose name gives the bond that breaks after a dash, or as atoms 1 and 2 of its SMILES, and one step's rate isn't a film's etch rate. The functionals' values are def2-TZVPD single points by PySCF 2.15.1, in SMD water unless another continuum is named, on B3LYP-D4's structures, which a learned potential proposed, and with B3LYP-D4's vibrations. Any CCSD(T) is Psi4 1.11's DLPNO, with MP2's correction to the basis limit and ωB97M-V's solvation. The separate reactants are the cluster alone, and the etchant with its waters, each at 1 mol/L but for water, which is pure. Every method's barrier is along the path whose top is the lowest found by ωB97M-V, though it may start from a minimum beside that path, and every method's highest free energy is on that same path, which needn't be the lowest by the other methods. These calculations missed their check against measurements. ωB97M-V's barriers are 13 kJ/mol (17%) off on average for molecules in water, and order 49 of 53 clearly different pairs rightly, but its differences are about as far off as the measured ones are large. Against films' etch rates it's 27 kJ/mol (30%) off for Si, Ge and their compounds, and 44 (54%) too low for metals' oxides. It orders only 24 of 35 clear pairs of films rightly, and wrongly makes nitride faster than silica in dilute HF, and Ge slower than Si in H₂O₂."], "members": [{"member": "[B(OH)₃–F]⁻", "ωB97M-V": 41.3, "PBE0-D3(BJ)": 37.4, "r²SCAN-D4": 30.3, "LC-ωPBE-D3(BJ)": 45.9, "CCSD(T)": 47.8, "ωB97M-V in C-PCM": 32.2}, {"member": "[B(OH)₂F–F]⁻", "ωB97M-V": 58.0, "PBE0-D3(BJ)": 55.1, "r²SCAN-D4": 46.0, "LC-ωPBE-D3(BJ)": 63.9, "CCSD(T)": 64.4, "ωB97M-V in C-PCM": 52.7}, {"member": "[B(OH)F₂–F]⁻", "ωB97M-V": 91.2, "PBE0-D3(BJ)": 87.9, "r²SCAN-D4": 81.0, "LC-ωPBE-D3(BJ)": 95.2, "CCSD(T)": 95.0, "ωB97M-V in C-PCM": 95.3}, {"member": "[BF₃–F]⁻", "ωB97M-V": 132.5, "PBE0-D3(BJ)": 141.5, "r²SCAN-D4": 127.5, "LC-ωPBE-D3(BJ)": 142.5, "CCSD(T)": 136.4, "ωB97M-V in C-PCM": 145.9}], "agreement": {"margin": 4.0, "all methods": {"on_each_member's_sign": {"agree": 4, "disagree": 0}, "on_each_pair's_order": {"agree": 6, "disagree": 0}}, "PBE0-D3(BJ) against ωB97M-V": {"on_each_member's_sign": {"agree": 4, "disagree": 0}, "on_each_pair's_order": {"agree": 6, "disagree": 0}, "mean_difference": -0.275, "mean_absolute_difference_as_percent_of_the_mean_size": 5.9, "mean_absolute_difference_in_changes_between_members_as_percent_of_their_mean_size": 12.7}, "r²SCAN-D4 against ωB97M-V": {"on_each_member's_sign": {"agree": 4, "disagree": 0}, "on_each_pair's_order": {"agree": 6, "disagree": 0}, "mean_difference": -9.55, "mean_absolute_difference_as_percent_of_the_mean_size": 11.8, "mean_absolute_difference_in_changes_between_members_as_percent_of_their_mean_size": 7.1}, "LC-ωPBE-D3(BJ) against ωB97M-V": {"on_each_member's_sign": {"agree": 4, "disagree": 0}, "on_each_pair's_order": {"agree": 6, "disagree": 0}, "mean_difference": 6.12, "mean_absolute_difference_as_percent_of_the_mean_size": 7.6, "mean_absolute_difference_in_changes_between_members_as_percent_of_their_mean_size": 6.3}, "CCSD(T) against ωB97M-V": {"on_each_member's_sign": {"agree": 4, "disagree": 0}, "on_each_pair's_order": {"agree": 6, "disagree": 0}, "mean_difference": 5.15, "mean_absolute_difference_as_percent_of_the_mean_size": 6.4, "mean_absolute_difference_in_changes_between_members_as_percent_of_their_mean_size": 3.5}, "ωB97M-V in C-PCM against ωB97M-V": {"on_each_member's_sign": {"agree": 4, "disagree": 0}, "on_each_pair's_order": {"agree": 6, "disagree": 0}, "mean_difference": 0.775, "mean_absolute_difference_as_percent_of_the_mean_size": 9.9, "mean_absolute_difference_in_changes_between_members_as_percent_of_their_mean_size": 25.1}}}, {"quantity": "the free energy of the whole reaction with the neutral reagent, between separate molecules with no explicit water at 25 °C, in kJ/mol", "methods_and_checks": ["Each cluster is a free molecule, whose name gives the bond that breaks after a dash, or as atoms 1 and 2 of its SMILES, and one step's rate isn't a film's etch rate. The functionals' values are def2-TZVPD single points by PySCF 2.15.1, in SMD water unless another continuum is named, on B3LYP-D4's structures, which a learned potential proposed, and with B3LYP-D4's vibrations. Any CCSD(T) is Psi4 1.11's DLPNO, with MP2's correction to the basis limit and ωB97M-V's solvation. The separate reactants are the cluster alone, and the etchant with its waters, each at 1 mol/L but for water, which is pure.", "Against eight measured equilibria, ωB97M-V's net reactions are 28 kJ/mol (109%) too favourable for the four in which HF replaces a borate's OH, and 6 (47%) off on average for the rest.", "Against the NBS tables (Wagman et al., J. Phys. Chem. Ref. Data 11, Suppl. 2, 1982), ωB97M-V in SMD hydrates a lone HF 14 kJ/mol (43%) too weakly, and a water 4 kJ/mol (16%) too strongly, which by itself makes the side with HF too high."], "members": [{"member": "[B(OH)₃–F]⁻", "ωB97M-V": 56.5, "PBE0-D3(BJ)": 55.5, "r²SCAN-D4": 58.1, "LC-ωPBE-D3(BJ)": 56.6, "CCSD(T)": 54.9, "ωB97M-V in C-PCM": 60.0}, {"member": "[B(OH)₂F–F]⁻", "ωB97M-V": 54.4, "PBE0-D3(BJ)": 53.8, "r²SCAN-D4": 56.4, "LC-ωPBE-D3(BJ)": 54.5, "CCSD(T)": 53.7, "ωB97M-V in C-PCM": 57.0}, {"member": "[B(OH)F₂–F]⁻", "ωB97M-V": 51.0, "PBE0-D3(BJ)": 51.0, "r²SCAN-D4": 53.7, "LC-ωPBE-D3(BJ)": 50.6, "CCSD(T)": 51.4, "ωB97M-V in C-PCM": 53.0}, {"member": "[BF₃–F]⁻", "ωB97M-V": 49.3, "PBE0-D3(BJ)": 49.4, "r²SCAN-D4": 52.0, "LC-ωPBE-D3(BJ)": 48.9, "CCSD(T)": 50.0, "ωB97M-V in C-PCM": 50.6}], "agreement": {"margin": 4.0, "all methods": {"on_each_member's_sign": {"agree": 4, "disagree": 0}, "on_each_pair's_order": {"agree": 1, "disagree": 0, "too_close_to_tell": 5}}, "PBE0-D3(BJ) against ωB97M-V": {"on_each_member's_sign": {"agree": 4, "disagree": 0}, "on_each_pair's_order": {"agree": 3, "disagree": 0, "too_close_to_tell": 3}, "mean_difference": -0.375, "mean_absolute_difference_as_percent_of_the_mean_size": 0.8, "mean_absolute_difference_in_changes_between_members_as_percent_of_their_mean_size": 15.6}, "r²SCAN-D4 against ωB97M-V": {"on_each_member's_sign": {"agree": 4, "disagree": 0}, "on_each_pair's_order": {"agree": 3, "disagree": 0, "too_close_to_tell": 3}, "mean_difference": 2.25, "mean_absolute_difference_as_percent_of_the_mean_size": 4.3, "mean_absolute_difference_in_changes_between_members_as_percent_of_their_mean_size": 16.0}, "LC-ωPBE-D3(BJ) against ωB97M-V": {"on_each_member's_sign": {"agree": 4, "disagree": 0}, "on_each_pair's_order": {"agree": 3, "disagree": 0, "too_close_to_tell": 3}, "mean_difference": -0.15, "mean_absolute_difference_as_percent_of_the_mean_size": 0.5, "mean_absolute_difference_in_changes_between_members_as_percent_of_their_mean_size": 8.0}, "CCSD(T) against ωB97M-V": {"on_each_member's_sign": {"agree": 4, "disagree": 0}, "on_each_pair's_order": {"agree": 1, "disagree": 0, "too_close_to_tell": 5}, "mean_difference": -0.3, "mean_absolute_difference_as_percent_of_the_mean_size": 1.6, "mean_absolute_difference_in_changes_between_members_as_percent_of_their_mean_size": 32.0}, "ωB97M-V in C-PCM against ωB97M-V": {"on_each_member's_sign": {"agree": 4, "disagree": 0}, "on_each_pair's_order": {"agree": 3, "disagree": 0, "too_close_to_tell": 3}, "mean_difference": 2.35, "mean_absolute_difference_as_percent_of_the_mean_size": 4.5, "mean_absolute_difference_in_changes_between_members_as_percent_of_their_mean_size": 28.8}}}]}